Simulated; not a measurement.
{"formula": "Ba6Co2ON6", "space_group": "R-3", "property": "lattice thermal conductivity", "of": {"temperature_K": 300}, "method": {"name": "harmonic phonons by finite displacements in r²SCAN", "program": "Our DFT code for the forces and phonopy 4.13 for the interpolation, with our own scripts for the force constants and sums", "known_error": "In our tests of r²SCAN, 11 of 136 crystals with a measured structure had an imaginary mode, and in 7 crystals whose lowest mode was at 20i to 73i cm⁻¹, VASP's lay within 9 cm⁻¹ of it."}, "notes": ["Its magnetic state has less symmetry than its space group, as has any distortion that comes with it, which can split modes, and where it makes two kinds of one named point, the softer is listed.", "The electrons are smeared by 0.15 eV, which weakens any anomaly that comes from the Fermi surface.", "The k-points can move a metal's low modes far: in our tests a denser mesh raised one by half in one metal, and made a large imaginary one real in another.", "The spectrum is that of this magnetic state, and weak moments that the real metal lacks could hide an instability.", "Wavevectors q are in the reciprocal axes of the conventional cell.", "The remaining notes are on the crystal's structure and ground state.", "r²SCAN can give a metal moments that are too large, or that the real one lacks, and can choose the wrong order."], "caution": "Some of these results are doubtful; see the notes after them.", "structure": {"cell": {"a": 7.941, "c": 17.164}, "sites": [["Ba", "18f", 0.0173, 0.4169, 0.7491], ["Co", "6c", 0, 0, 0.248], ["O", "3a", 0, 0, 0], ["N", "18f", 0.0059, 0.219, 0.247]], "relaxed_in": "r²SCAN", "starting_structure": "a calculated one from the Open Quantum Materials Database"}, "values": {"conductivity_W_per_m_K": null}, "ground_state": {"method": "r²SCAN", "program": "our DFT code", "energy_above_hull_meV_per_atom": 35, "magnetic_order": "ferromagnetic", "kind_of_order_is_decided_in_this_method": false}, "notes_on_the_results": {"notes": ["No conductivity was calculated, since the Boltzmann equation needs every phonon to be real.", "The imaginary modes weren't calculated again with more k-points, although too few can make one where the bands are steep.", "There are imaginary modes at 2 of the 8 wavevectors that were calculated. The lowest calculated mode is 61i cm⁻¹ at q = (0, 1/2, 1). It has 58% of its kinetic energy on Ba and 36% on N. N moves furthest. So in r²SCAN the crystal would distort at 0 K, but that functional can invent such a mode in a magnetic metal. In our test it gave a stable ferromagnet (hcp Co) a mode of about 250i cm⁻¹ in two codes, where PBEsol has a real one at 266 cm⁻¹.", "The remaining notes are on the crystal's structure and ground state.", "The magnetic order is undecided, since the lowest states are too close to rank with confidence.", "A distortion to a lower symmetry strains the crystal by up to 0.5% and shifts atoms by up to 0.03 Å, which is averaged out in the structure that is given.", "The ground state's Fermi level lies about 0.9 eV above a gap of about 0.4 eV, with 2 electrons between them for every 15 atoms.", "Without a U, r²SCAN may turn an insulating nitride with moments into a metal: in our tests HSE06 opened a gap of over 0.3 eV in 12 of 40 such metals."]}, "run_times": {"this_property": ["Our DFT code, r²SCAN single point, 217 runs (spin-polarised): from 40 s (15 atoms, 192 k-points) to 5.0 min (30 atoms, 96 k-points) on 16 vCPUs (AMD EPYC), summing to 8.4 h.", "phonopy, phonon spectrum and thermal properties from given force constants (15 atoms): 3 s on 4 vCPUs (AMD EPYC).", "phonopy, phonon density of states from given force constants (15 atoms): 2 s on 4 vCPUs (AMD EPYC).", "Together these used 134 vCPU-hours."]}}